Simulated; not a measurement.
{"formula": "BiNiIO6", "space_group": "P-31c", "property": "magnetic ordering temperature, exchange couplings and magnons", "method": {"name": "r²SCAN fit to collinear orders' energies, with a classical Monte Carlo", "program": "The DFT code and UppASD 6.0.2", "known_error": "On insulators in our tests, it came within a quarter of the measured ordering temperature for 8 of 17, and was mostly too high."}, "notes": ["The couplings are from the energies of collinear orders, with the relaxed crystal held. 10 runs were made, in cells of up to 36 atoms. The k-meshes have 24 to 48 points.", "The magnons are from linear spin-wave theory without anisotropy.", "The Curie–Weiss temperature is much rougher than an ordering temperature, and can have the wrong sign where couplings compete.", "A coupling's neighbours are the number of such pairs that an atom of its first site has, on average.", "With the same couplings, quantum spins S would have mean-field and Curie–Weiss temperatures (S + 1)/S times as large as these classical ones.", "For Cr, Mn, Fe and Ni, r²SCAN's couplings are about 1.2 to 2.2 times too strong (judging by Alaei et al., arXiv:2504.15764). Classical spins order too low, which partly hides that in the temperature.", "The values leave out spin–orbit coupling.", "The remaining notes are on the crystal's structure and ground state.", "With spin–orbit coupling a gap in r²SCAN is usually too narrow, so it needn't be nearer the real one than the gap without.", "r²SCAN can choose the wrong magnetic order, or give one to a crystal that really has none."], "caution": "Some of these results are doubtful; see the notes after them.", "structure": {"cell": {"a": 5.196, "c": 9.91}, "sites": [["Bi", "2b", 0, 0, 0], ["Ni", "2c", "1/3", "2/3", 0.25], ["I", "2d", "2/3", "1/3", 0.25], ["O", "12i", 0.0216, 0.3784, 0.6422]], "relaxed_in": "r²SCAN", "starting_structure": "a calculated one from the Alexandria database"}, "values": {"neel_temperature_K": 4.6, "mean_field_temperature_K": 9.0, "curie_weiss_temperature_K": -21, "model_keeps_the_order": true, "magnon_bandwidth_meV": 3.8, "fastest_magnon_speed_km_per_s": 2.5, "slowest_magnon_speed_km_per_s": 0.53, "mean_spins_with_what_they_induce_μB": {"Ni": 2.0}, "chief_couplings": [{"pair": "Ni–Ni", "distance_Å": 5.2, "neighbours": 6, "spins": "67% opposed", "J_meV": -0.62}, {"pair": "Ni–Ni", "distance_Å": 5.79, "neighbours": 6, "spins": "33% opposed", "J_meV": -0.07}, {"pair": "Ni–Ni", "distance_Å": 7.78, "neighbours": 6, "spins": "opposed", "J_meV": -0.2}]}, "ground_state": {"method": "r²SCAN", "program": "dft", "energy_above_hull_meV_per_atom": 0, "magnetic_order": "antiferromagnetic"}, "notes_on_the_results": {"notes": ["They are fitted to E = −Σ J e·e over pairs of unit vectors, so a positive J favours parallel spins. There are 3 couplings, out to 7.8 Å, which take in those of longer bonds. The fit misses the energies by 0.01 meV per spin, where those energies span 3.9 meV per spin.", "All of one atom's couplings add up to: Ni +2.32 meV. In such a sum each counts as positive where it favours this order. In the model, parallel spins lie 3.9 meV per spin above this order, with the structure held.", "In the model this order is stable against every small turn, so no spiral, canting or other order lies lower.", "Couplings that oppose this order cancel 40% of those that favour it. The Monte Carlo's figure is sensitive to errors in that share.", "The remaining notes are on the crystal's structure and ground state.", "The ground state's band edges weren't searched for again with spin–orbit coupling, so its gap with that may be too wide.", "Without a U, the gap in r²SCAN of a compound with moments on an open d shell can be several times too narrow."]}, "run_times": {"this_property": ["r²SCAN single point, 8 runs (36 atoms, spin-polarised): from 12 s to 27 s (both of those: 24 k-points) on 16 vCPUs (Intel Xeon), summing to 2.5 min.", "r²SCAN single point, 2 runs (18 atoms, 48 k-points, spin-polarised): 18 to 29 s each on 4 vCPUs (Intel Xeon).", "UppASD, classical Heisenberg Monte Carlo temperature scan with the model's ground state and spin waves (4 spins and 36 couplings per cell, supercells of some thousands of spins): 21 s on 16 vCPUs (AMD EPYC).", "Together these used 48 vCPU-minutes."]}}